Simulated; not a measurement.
{"formula": "Sr2ZnAl", "space_group": "P2_1/m", "property": "Bader charges", "method": {"name": "r²SCAN, with Bader's analysis of the density", "program": "our DFT code", "known_error": "In our tests on over 100 crystals, our DFT code's and VASP's mean charges of an element differed by 0.01 e in the median, and by about 0.3 e at most, in perchlorates, where our DFT code's match a calculation with all the electrons."}, "notes": ["A Bader charge is not an oxidation state: in a salt it's usually smaller, and in an alloy it also counts how the atoms share the space.", "Our own script averages the atoms' charges, and gives any maximum of the density on a bond between two like atoms of a non-metal or metalloid to those atoms.", "Electrons between the atoms, as in an electride, count as an atom's unless the density has a maximum there."], "caution": "The crystal's structure or ground state is in some doubt; see the notes after the results.", "values": {"mean_charges_e": {"Sr": 1.26, "Zn": -1.65, "Al": -0.87}, "mean_basin_volumes_Å3": {"Sr": 24.6, "Zn": 40.8, "Al": 39.5}}, "structure": {"cell": {"a": 6.098, "b": 4.638, "c": 9.37, "beta": 101.92}, "sites": [["Sr", "2e", 0.2211, 0.25, 0.4334], ["Sr", "2e", 0.7157, 0.25, 0.9213], ["Zn", "2e", 0.1797, 0.25, 0.7762], ["Al", "2e", 0.6793, 0.25, 0.272]], "relaxed_in": "r²SCAN", "starting_structure": "a calculated one from the Alexandria database"}, "ground_state": {"method": "r²SCAN", "program": "our DFT code", "energy_above_hull_meV_per_atom": 25, "magnetic_order": "ferromagnetic"}, "notes_on_the_results": {"notes": ["The remaining notes are on the crystal's structure and ground state.", "Another structure of this formula, one from Alexandria in space group R3m, lies 14 meV per atom below the crystal.", "DFT often gives a metal weak moments that the real one lacks, so this one's may not be real."]}, "run_times": {"this_property": ["Our DFT code, r²SCAN single point with Bader charges (8 atoms, 336 k-points, spin-polarised): 59 s on 16 vCPUs (Intel Xeon)."]}}